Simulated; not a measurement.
{"formula": "Hf2RhPt", "space_group": "Cmcm", "property": "optical response and colour of a metal", "method": {"name": "r²SCAN", "program": "dft", "known_error": "In our tests on 21 metals, its reflectance near 633 nm missed the measured one by 4 percentage points in the median, but by 19 to 28 in copper, TiN and AuAl₂, and in an earlier test by 38 in VN."}, "notes": ["The spectrum is that of independent particles, without local fields or spin–orbit coupling. The free electrons' damping isn't calculated, but taken as 0.1 eV. The transitions between bands are smeared by 0.1 eV, and their lifetimes, which would smooth peaks and dips, are left out.", "A reflectance is a flat surface's at normal incidence, and the colour is that of its mirror reflection in daylight. They and ε are means over polarisations. The film is free-standing and has that mean ε, and the sunlight is AM1.5G. The sphere is far smaller than the wavelength, and a value for a range is a mean over photon energy.", "The lowest plasmon is taken as the first energy at which ε₁ rises through zero with an ε₂ under 2, or under 5 if that zero is sharp. The strongest peak of energy loss can lie far higher. Over 8 eV ε₁ often grazes zero, so the plasmon can be many eV wide, and another zero could have counted. Its energy hasn't been tested against measurement."], "structure": {"cell": {"a": 3.497, "b": 19.564, "c": 4.245}, "sites": [["Hf", "4c", 0, 0.0596, 0.25], ["Hf", "4c", 0, 0.806, 0.25], ["Rh", "4c", 0, 0.4433, 0.25], ["Pt", "4c", 0, 0.6671, 0.25]], "relaxed_in": "r²SCAN", "starting_structure": "a calculated one from the Open Quantum Materials Database"}, "values": {"unscreened_plasma_energy_of_free_electrons_eV": 4.05, "least_unscreened_plasma_energy_over_polarisations_eV": 1.83, "polarisation_of_plasmon_and_onset": "along a", "lowest_plasmon_eV": 14.73, "interband_onset_eV": null, "reflectance_percent": {"450 nm": 44, "550 nm": 47, "633 nm": 52, "650 nm": 53}, "permittivity_at_633_nm": {"ε1": 2.3, "ε2": 20}, "interband_ε2": {"0.5 eV": 47, "0.75 eV": 31, "1 eV": 28, "1.25 eV": 23, "1.5 eV": 21, "2 eV": 19, "3 eV": 13, "5 eV": 13}, "colour_CIELAB": {"L*": 74, "a*": 3, "b*": 4, "C*": 5}, "sunlight_absorbed_by_an_opaque_piece_percent": 46, "daylight_through_a_10_nm_film_percent": 27, "width_of_hyperbolic_range_eV": 0.09, "absorption_of_a_small_sphere_in_water_um2_per_um3": {"400 to 700 nm": 15, "700 to 1350 nm": 5.2}, "mean_interband_ε2_from_800_to_2500_nm": 28}, "ground_state": {"method": "r²SCAN", "program": "dft", "energy_above_hull_meV_per_atom": 23, "magnetic_order": "none"}, "notes_on_the_results": {"notes": ["The free electrons' plasma energy is 4.05 eV (5.9 along a, 1.8 along b and 3.3 along c). The plasmon is given for light polarised along a, where the crystal conducts best. That polarisation's ε₁ first rises through zero at 2.04 eV, but with an ε₂ of 9.0 that is too damped to count as a plasmon. The lowest zero that is sharp, or has little loss, is the plasmon at 14.73 eV.", "Up to 8 eV, the mean ε₂ of the transitions between bands has local peaks of 47 at 0.5 eV and 14 at 4.2 eV. For light polarised along a, the ε₂ of the transitions between bands is already over 1 at 0.3 eV, the lowest energy that is looked at, so no onset is given. A clear window, in which it stays under 1 just above the plasmon, is looked for only where the plasmon lies under 5 eV.", "At 633 nm, by axis, ε is −1.7 + 9.4i along a, 4.4 + 25i along b and 4.1 + 26i along c. Depending on the polarisation, it reflects 45% along a, 55% along b and 56% along c, a contrast of 10 points by the unrounded values.", "The absorption of a small sphere of it in water has no strong, clear peak between 0.5 and 5 eV, but rises to 38 μm² per μm³ by 5 eV. The sphere's plasmon needs ε₁ near −3.5 and a small ε₂.", "From 0.3 eV, the lowest energy that is looked at, to 0.39 eV the crystal is hyperbolic: ε₁ is negative for one polarisation and positive for another, and in both larger in size than ε₂. The loss matters least at 0.33 eV, where ε is −246 + 132i along a, 55 + 49i along b and −50 + 55i along c. Its upper end is set by the positive ε₁, and just beyond it ε is 62 + 63i along b."]}, "run_times": {"this_property": ["r²SCAN single point with independent-particle optics (8 atoms, 450 k-points, 225-point k-mesh for the optics, 173 bands, k·p interpolation between the k-points): 2.7 min on 4 vCPUs (Intel Xeon)."]}}